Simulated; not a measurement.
{"formula": "Y3Sc", "space_group": "P6_3/mmc", "property": "magnetic moments under pressure", "method": {"name": "r²SCAN, from cells of slightly less and more volume with the shape and atoms relaxed, at 0 K", "program": "dft", "known_error": "In our tests of r²SCAN on three strongly magnetic metals, the net moment's fall with pressure was within 12% of the measured one in two of them, but three times too small in YFe₂, and in 29 crystals whose d ln m/d ln V was 1 or more, another meta-GGA found no magnetic order in half, and typically differed by a factor of two in the rest."}, "notes": ["The remaining notes are on the crystal's structure and ground state.", "r²SCAN can give a metal moments that are too large, or that the real one lacks, and can choose the wrong order."], "values": {"log_moment_slope_with_log_volume": 0.36, "hydrostatic_bulk_modulus_GPa": 43.6}, "structure": {"cell": {"a": 7.116, "c": 5.734}, "sites": [["Y", "6h", 0.8302, 0.6604, 0.25], ["Sc", "2c", "1/3", "2/3", 0.25]], "relaxed_in": "r²SCAN", "starting_structure": "a calculated one from the Alexandria database"}, "ground_state": {"method": "r²SCAN", "program": "dft", "energy_above_hull_meV_per_atom": 23, "magnetic_order": "ferromagnetic"}, "notes_on_the_results": {"notes": ["With 2% less and more volume (steps of 0.02 in ln V), and the shape and atoms relaxed, in the same magnetic order, the pressure changes by +0.90 and −0.85 GPa, which is a bulk modulus of 43.6 GPa. Each 1% of volume changes a by 0.31% and c by 0.38%.", "The integral of the spin density's size, which is 0.71 μB per atom, changes by −0.79% when squeezed and by +0.64% when stretched, so d ln m/d ln V is 0.36. The net moment changes by −0.021 and +0.017 μB per formula unit."]}, "run_times": {"this_property": ["r²SCAN relaxation in a fixed cell, 7 runs (8 atoms, 441 k-points, spin-polarised): from 6 s (1 step) to 33 s (3 steps) on 16 vCPUs, summing to 2.0 min."]}}